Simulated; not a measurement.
{"subject": "A step of wet etching: the Ge–Ge bond of Ge(OH)₂–Ge on an edge of a ten-atom cage cut from germanium and capped with H, as on a (100) face, attacked in water by H₂O₂, as an oxidant, with 3 further water molecules", "context": "The cluster is a free molecule that stands for one site of germanium, with no lattice to hold it. The etchant is met in peroxide baths. Clusters and etchants are crossed systematically, so this needn't be a workable etch, and one step's rate isn't a film's etch rate.", "cluster_smiles": "[OH][Ge:1]1([OH])[GeH]2[GeH2][GeH]3[GeH2][GeH]([GeH2]2)[GeH2][GeH:2]1[GeH2]3", "etchant_smiles": "[OH:3][OH:4]", "numbered_atoms": "1 is the centre, 2 leaves it, and 3 or an atom like it attacks, and parts from 4. Protons on N, O, S and halogens are free to move, so the names are of the starting forms.", "total_charge": 0, "method": {"search": "A learned potential (OrbMol-v2), with a correction for the solvent that we fitted to DFT, searched at random for the complexes, intermediates and saddles, with protons passing directly or by way of the other molecules. It kept only paths on which the named etchant breaks the named bond, though a water may bind the centre too, and which leave the cluster's other bonds whole. So an attack by another of the molecules, on another bond or on a capping group may be faster. Most of that search ran on a quicker network that we taught to copy the potential, which then refined the lowest. A further search sought only a 1,2-shift, in which the oxidant's O binds one end of the bond, and the other end moves on to it as the oxidant splits. All structures are closed shells, so no path by way of radicals, or of the solid's own electrons and holes, was searched.", "structures_and_vibrations": "B3LYP-D4 in PySCF, in a C-PCM continuum of water with SMD's radii (but at least 2 Å for metals), then converged the lowest candidates, followed each saddle downhill to both its ends by relaxations in short steps, and gave the vibrations, by differences of its forces. Its basis is def2-SVP on H to F, and def2-TZVP on heavier atoms without the main groups' f functions, with diffuse functions on N, chalcogens and halogens. Every structure, vibration and energy here is from DFT or beyond. ", "energies": "Final energies are single points by PySCF, in the def2-TZVPD basis with density fitting, in SMD's continuum of water at 25 °C, with SMD18's radii for Br and I and at least 2 Å for each metal. Elements past Kr have def2's scalar-relativistic core potentials, and there is no other relativity, no spin–orbit coupling and no counterpoise correction. The second continuum is C-PCM, with 1.2 times the van der Waals radii (1.32 Å for H, and at least 2.4 Å for metals) and no surface tensions. The values in a vacuum are on the same structures. There most ions with two or more negative charges don't bind their last electrons, which only the basis holds in.", "charges_and_bond_orders": "Charges, Wiberg's bond orders (both in intrinsic atomic orbitals) and frontier levels are ωB97M-V's in SMD. Atoms are numbered by their lines in that point's own structure, and angles are in degrees.", "free_energies": "A free energy adds to each method's energy the zero-point and thermal terms of a rigid rotor and harmonic oscillator, with Grimme's free-rotor entropy for soft modes, at 1 mol/L. Each state is the lowest arrangement that was found for it, with no symmetry number or entropy of conformers, so values are for one bond. Changes of conformer and of hydrogen bonds, the moves of protons away from an intermediate's centre or within the reactants' and products' complexes, and a metal's uptake of water are all taken to be fast.", "barriers_and_rates": "The barrier is the largest rise in free energy along the path, from the separate reactants, their complex, or any intermediate that is reached before that rise's top. B3LYP-D4, with estimated thermal terms, judges which minima off the path are so reached. But where such a minimum seemed deep enough to raise the barrier, and its way in lay within about 30 kJ/mol of that top, ωB97M-V at 25 °C settles it for all methods. Every method's barrier is along the path that is lowest by ωB97M-V, which needn't be its own lowest. Rates are Eyring's, with no tunnelling or recrossing. The continuum is that of pure water at 25 °C at every temperature, which is a rough stand-in for a hot or concentrated bath, and its own entropy is counted in the energy. Bringing molecules together costs a gas's entropy here, so a barrier from the separate reactants probably grows too fast with temperature, by roughly 15 kJ/mol in 100 K, and these rates give no reliable activation energy."}, "known_errors": "These calculations missed their check against measurements, in every method. On 31 measured rates of molecules in water, ωB97M-V's barriers are 13 kJ/mol (17%) off on average, which is over a hundredfold in rate. It orders 49 of 53 clearly different pairs of molecules' rates rightly, but its differences are about as far off as the measured ones are large. Against 19 etch rates of Si, Ge and their compounds, each taken as one site's barrier, it's 27 kJ/mol (30%) off, and orders only 16 of 21 clear pairs rightly, so it doesn't predict selectivities. Its 22 activation energies are 30 kJ/mol (51%) too low on average. No molecule tested an oxidation, fluoride's attack on Si, or any bond of Si or Ge but Si–O, and nothing tested HfO₂, ZrO₂, a low-k film or any III–V compound but AlN. For bonds of Ge, ωB97M-V rightly makes SiGe slower than Si in TMAH, but with a barrier 40 kJ/mol (46%) too high. That of Ge in H₂O₂ is 57 (83%) too high, which wrongly makes it slower than Si there, though it really etches far faster. In our oxidations by peroxides, ωB97M-V is on average 14 kJ/mol (about 12% of the barrier) above CCSD(T) at 100 highest saddles whose O–O is over 1.7 Å, by up to 49, but on average level with it at 292 shorter ones. So a barrier with a long O–O is probably too high, and its choice between two mechanisms with unlike O–O lengths is unreliable. The products' complex is the lowest oxidised form that was found, which may lie further steps beyond the last saddle. In our own tests, three new searches in place of the one, with an earlier and less thorough way of following them up, moved 102 barriers by 4 kJ/mol (6%) on average, 13 of them by over 10, and by at most 26. Converging and vibrating the structures again in a triple-zeta basis on every atom moved 21 smaller cases' barriers by 1.2 kJ/mol (1.4%) on average, and by at most 4. The forces leave out the grid's response. Adding it, on a finer grid, moved 34 structures' free energies by 0.3 kJ/mol on average (0.4% of a typical barrier), and by at most 3.", "separate_reactants": {"about": "The zero of every level is the cluster alone at 1 mol/L, and the etchant together with its waters at 1 mol/L, each in the continuum.", "cluster": {"centre": "Ge2", "centre's_charge": 0.94, "centre's_neighbours": [{"atoms": "Ge2–Ge11", "group": "GeH(Ge)(Ge), which leaves", "length_ang": 2.446, "bond_order": 0.92, "charge": -0.0}, {"atoms": "Ge2–O1", "group": "OH", "length_ang": 1.838, "bond_order": 0.74, "charge": -0.89, "hydrogen_bonds_accepted": 0, "angle_from_the_leaving_atom": 111}, {"atoms": "Ge2–O3", "group": "OH", "length_ang": 1.838, "bond_order": 0.74, "charge": -0.89, "hydrogen_bonds_accepted": 0, "angle_from_the_leaving_atom": 111}, {"atoms": "Ge2–Ge4", "group": "GeH(Ge)(Ge)", "length_ang": 2.438, "bond_order": 0.95, "charge": 0.03, "angle_from_the_leaving_atom": 116}], "highest_filled_eV": -8.68, "lowest_empty_eV": 0.854}, "etchant_with_its_waters": {"molecules": "H₂O₂ + 3 H₂O", "highest_filled_eV": -10.452}}, "mechanism": "oxidation in one step", "lowest_path_found": [{"point": "the reactants' complex", "molecules": "Ge₁₀H₁₆O₂ + H₂O₂ + 3 H₂O", "free_energy_at_25_C_kJ_per_mol": {"ωB97M-V": 12.4, "PBE0-D3(BJ)": 4.9, "r²SCAN-D4": 4.0, "LC-ωPBE-D3(BJ)": 10.7, "ωB97M-V in C-PCM": 23.5}, "energy_without_thermal_terms_by_ωB97M-V_kJ_per_mol": -55.0, "centre": "Ge2", "centre's_charge": 0.95, "centre's_neighbours": [{"atoms": "Ge2–Ge11", "group": "GeH(Ge)(Ge), which leaves", "length_ang": 2.455, "bond_order": 0.91, "charge": -0.01}, {"atoms": "Ge2–O1", "group": "OH", "length_ang": 1.827, "bond_order": 0.73, "charge": -0.84, "hydrogen_bonds_accepted": 1, "angle_from_the_leaving_atom": 114}, {"atoms": "Ge2–O3", "group": "OH", "length_ang": 1.846, "bond_order": 0.71, "charge": -0.83, "hydrogen_bonds_accepted": 1, "angle_from_the_leaving_atom": 108}, {"atoms": "Ge2–Ge4", "group": "GeH(Ge)(Ge)", "length_ang": 2.447, "bond_order": 0.92, "charge": 0.01, "angle_from_the_leaving_atom": 115}]}, {"point": "saddle 1", "what": "Between the two ends of its descents, Ge2–O14 forms, Ge11–O14 forms, Ge2–Ge11 breaks and O13–O14 breaks.", "unstable_mode_per_cm": "359i", "that_mode_mostly_changes": ["O13–O14", "Ge11–O14", "Ge2–O14"], "free_energy_at_25_C_kJ_per_mol": {"ωB97M-V": 131.0, "PBE0-D3(BJ)": 117.3, "r²SCAN-D4": 85.8, "LC-ωPBE-D3(BJ)": 150.1, "ωB97M-V in C-PCM": 127.7}, "energy_without_thermal_terms_by_ωB97M-V_kJ_per_mol": 72.8, "centre": "Ge2", "centre's_charge": 1.03, "centre's_neighbours": [{"atoms": "Ge2–Ge11", "group": "GeH(Ge)(Ge), which leaves", "length_ang": 2.54, "bond_order": 0.77, "charge": 0.03}, {"atoms": "Ge2–O1", "group": "OH", "length_ang": 1.867, "bond_order": 0.66, "charge": -0.83, "hydrogen_bonds_accepted": 1, "angle_from_the_leaving_atom": 122}, {"atoms": "Ge2–O3", "group": "OH", "length_ang": 1.863, "bond_order": 0.67, "charge": -0.83, "hydrogen_bonds_accepted": 1, "angle_from_the_leaving_atom": 120}, {"atoms": "Ge2–Ge4", "group": "GeH(Ge)(Ge)", "length_ang": 2.516, "bond_order": 0.82, "charge": -0.07, "angle_from_the_leaving_atom": 105}, {"atoms": "Ge2–O14", "group": "O(O)", "length_ang": 2.046, "bond_order": 0.41, "charge": -0.51, "hydrogen_bonds_accepted": 1, "angle_from_the_leaving_atom": 71}], "other_changing_bonds": [{"atoms": "Ge11–O14", "length_ang": 2.684, "bond_order": 0.12}, {"atoms": "O13–O14", "length_ang": 1.592, "bond_order": 0.82}]}, {"point": "the products' complex", "molecules": "Ge₁₀H₁₆O₃ + 4 H₂O", "free_energy_at_25_C_kJ_per_mol": {"ωB97M-V": -355.2, "PBE0-D3(BJ)": -342.8, "r²SCAN-D4": -354.5, "LC-ωPBE-D3(BJ)": -353.8, "ωB97M-V in C-PCM": -330.6}, "energy_without_thermal_terms_by_ωB97M-V_kJ_per_mol": -421.6, "centre": "Ge2", "centre's_charge": 1.33, "centre's_neighbours": [{"atoms": "Ge2–Ge11", "group": "GeH(Ge)(Ge)(O), which leaves", "length_ang": 3.319, "bond_order": 0, "charge": 0.56}, {"atoms": "Ge2–O1", "group": "OH", "length_ang": 1.802, "bond_order": 0.77, "charge": -0.85, "hydrogen_bonds_accepted": 1}, {"atoms": "Ge2–O3", "group": "OH", "length_ang": 1.82, "bond_order": 0.73, "charge": -0.83, "hydrogen_bonds_accepted": 1}, {"atoms": "Ge2–Ge4", "group": "GeH(Ge)(Ge)", "length_ang": 2.437, "bond_order": 0.9, "charge": 0.01}, {"atoms": "Ge2–O14", "group": "O(Ge)", "length_ang": 1.8, "bond_order": 0.73, "charge": -0.91, "hydrogen_bonds_accepted": 1}]}], "barrier": {"at_25_C_kJ_per_mol": {"ωB97M-V": 131.0, "PBE0-D3(BJ)": 117.3, "r²SCAN-D4": 85.8, "LC-ωPBE-D3(BJ)": 150.1, "ωB97M-V in C-PCM": 127.7}, "range_over_the_methods_kJ_per_mol": 64.3, "that_range_as_percent_of_ωB97M-V's_barrier": 49, "by_ωB97M-V_it_runs": "from the separate reactants to saddle 1", "its_parts_by_ωB97M-V_kJ_per_mol": {"energy_in_a_vacuum": -1.0, "the_continuum": 73.8, "zero_point_energy": -0.3, "thermal_enthalpy": -2.1, "minus_T_times_entropy": 60.6}, "the_same_rise_by_the_structures'_B3LYP-D4_kJ_per_mol": 118.7}, "rates": [{"celsius": 25, "barrier_by_ωB97M-V_kJ_per_mol": 131.0, "log10_of_the_rate_per_second_with_1_mol_per_L_of_etchant": {"ωB97M-V": -10.2, "PBE0-D3(BJ)": -7.7, "r²SCAN-D4": -2.2, "LC-ωPBE-D3(BJ)": -13.5, "ωB97M-V in C-PCM": -9.6}, "log10_of_the_dilute_rate_constant_from_the_separate_reactants_by_ωB97M-V_L_per_mol_s": -10.2}, {"celsius": 80, "barrier_by_ωB97M-V_kJ_per_mol": 142.8, "log10_of_the_rate_per_second_with_1_mol_per_L_of_etchant": {"ωB97M-V": -8.3, "PBE0-D3(BJ)": -6.2, "r²SCAN-D4": -1.6, "LC-ωPBE-D3(BJ)": -11.1, "ωB97M-V in C-PCM": -7.8}}], "another_path": {"mechanism": "oxidation in several steps", "points": ["the reactants' complex", {"point": "saddle 2", "what": "Between the two ends of its descents, Ge2–O13 forms, H34 moves from O13 to O16 and H39 moves from O16 to O17.", "unstable_mode_per_cm": "756i", "that_mode_mostly_changes": ["O17–H39", "O16–H39"], "free_energy_at_25_C_kJ_per_mol": {"ωB97M-V": 82.0, "PBE0-D3(BJ)": 76.3, "r²SCAN-D4": 58.3, "LC-ωPBE-D3(BJ)": 83.8, "ωB97M-V in C-PCM": 81.4}, "energy_without_thermal_terms_by_ωB97M-V_kJ_per_mol": 17.2, "centre": "Ge2", "centre's_charge": 0.92, "centre's_neighbours": [{"atoms": "Ge2–Ge11", "group": "GeH(Ge)(Ge), which leaves", "length_ang": 2.444, "bond_order": 0.92, "charge": 0.02}, {"atoms": "Ge2–O1", "group": "OH", "length_ang": 1.872, "bond_order": 0.67, "charge": -0.83, "hydrogen_bonds_accepted": 1, "angle_from_the_leaving_atom": 112}, {"atoms": "Ge2–O3", "group": "OH", "length_ang": 1.925, "bond_order": 0.58, "charge": -0.88, "hydrogen_bonds_accepted": 1, "angle_from_the_leaving_atom": 104}, {"atoms": "Ge2–Ge4", "group": "GeH(Ge)(Ge)", "length_ang": 2.47, "bond_order": 0.9, "charge": 0.01, "angle_from_the_leaving_atom": 114}, {"atoms": "Ge2–O13", "group": "O(O)", "length_ang": 2.21, "bond_order": 0.32, "charge": -0.51, "hydrogen_bonds_accepted": 1, "angle_from_the_leaving_atom": 95}], "other_changing_bonds": [{"atoms": "O13–H34", "length_ang": 1.463, "bond_order": 0.23}, {"atoms": "O16–H34", "length_ang": 1.058, "bond_order": 0.61}, {"atoms": "O16–H39", "length_ang": 1.203, "bond_order": 0.43}, {"atoms": "O17–H39", "length_ang": 1.224, "bond_order": 0.41}]}, {"point": "intermediate 1", "what": "an adduct", "molecules": "Ge₁₀H₁₇O₄⁻ + H₃O⁺ + 2 H₂O", "free_energy_at_25_C_kJ_per_mol": {"ωB97M-V": 81.8, "PBE0-D3(BJ)": 77.8, "r²SCAN-D4": 61.0, "LC-ωPBE-D3(BJ)": 85.7, "ωB97M-V in C-PCM": 80.2}, "energy_without_thermal_terms_by_ωB97M-V_kJ_per_mol": 8.7, "centre": "Ge2", "centre's_charge": 0.93, "centre's_neighbours": [{"atoms": "Ge2–Ge11", "group": "GeH(Ge)(Ge), which leaves", "length_ang": 2.444, "bond_order": 0.92, "charge": 0.02}, {"atoms": "Ge2–O1", "group": "OH", "length_ang": 1.897, "bond_order": 0.63, "charge": -0.8, "hydrogen_bonds_accepted": 1, "angle_from_the_leaving_atom": 112}, {"atoms": "Ge2–O3", "group": "OH", "length_ang": 1.945, "bond_order": 0.55, "charge": -0.88, "hydrogen_bonds_accepted": 1, "angle_from_the_leaving_atom": 102}, {"atoms": "Ge2–Ge4", "group": "GeH(Ge)(Ge)", "length_ang": 2.468, "bond_order": 0.89, "charge": 0.01, "angle_from_the_leaving_atom": 115}, {"atoms": "Ge2–O13", "group": "O(O)", "length_ang": 2.106, "bond_order": 0.4, "charge": -0.53, "hydrogen_bonds_accepted": 1, "angle_from_the_leaving_atom": 96}]}, {"point": "saddle 3", "what": "Between the two ends of its descents, Ge11–O14 forms, Ge2–Ge11 breaks, O13–O14 breaks and H34 moves from O17 to O13.", "unstable_mode_per_cm": "521i", "that_mode_mostly_changes": ["O13–O14", "Ge11–O14", "O13–H34"], "free_energy_at_25_C_kJ_per_mol": {"ωB97M-V": 145.9, "PBE0-D3(BJ)": 124.0, "r²SCAN-D4": 82.6, "LC-ωPBE-D3(BJ)": 168.6, "ωB97M-V in C-PCM": 142.1}, "energy_without_thermal_terms_by_ωB97M-V_kJ_per_mol": 85.0, "centre": "Ge2", "centre's_charge": 1.05, "centre's_neighbours": [{"atoms": "Ge2–Ge11", "group": "GeH(Ge)(Ge)(O), which leaves", "length_ang": 2.579, "bond_order": 0.67, "charge": 0.06}, {"atoms": "Ge2–O1", "group": "OH", "length_ang": 1.9, "bond_order": 0.6, "charge": -0.92, "hydrogen_bonds_accepted": 0, "angle_from_the_leaving_atom": 96}, {"atoms": "Ge2–O3", "group": "OH", "length_ang": 1.868, "bond_order": 0.64, "charge": -0.81, "hydrogen_bonds_accepted": 1, "angle_from_the_leaving_atom": 132}, {"atoms": "Ge2–Ge4", "group": "GeH(Ge)(Ge)", "length_ang": 2.447, "bond_order": 0.9, "charge": -0.01, "angle_from_the_leaving_atom": 111}, {"atoms": "Ge2–O14", "group": "O(Ge)(O)", "length_ang": 1.963, "bond_order": 0.53, "charge": -0.52, "hydrogen_bonds_accepted": 1, "angle_from_the_leaving_atom": 66}], "other_changing_bonds": [{"atoms": "Ge11–O14", "length_ang": 2.514, "bond_order": 0.2}, {"atoms": "O13–O14", "length_ang": 1.7, "bond_order": 0.72}, {"atoms": "O13–H34", "length_ang": 1.428, "bond_order": 0.24}, {"atoms": "O17–H34", "length_ang": 1.062, "bond_order": 0.59}]}, "the products' complex"], "barrier_at_25_C_kJ_per_mol": {"ωB97M-V": 145.9, "PBE0-D3(BJ)": 124.0, "r²SCAN-D4": 82.6, "LC-ωPBE-D3(BJ)": 168.6, "ωB97M-V in C-PCM": 142.1}}, "rival_saddles": [{"between_the_same_states_as": "saddle 1", "point": "saddle 4", "what": "Between the two ends of its descents, Ge2–O13 forms, Ge11–O13 forms, Ge2–Ge11 breaks, O13–O14 breaks and H18 moves from O1 to O14.", "unstable_mode_per_cm": "531i", "that_mode_mostly_changes": ["O13–O14", "Ge11–O13", "Ge2–O13"], "free_energy_at_25_C_kJ_per_mol": {"ωB97M-V": 160.5, "PBE0-D3(BJ)": 132.2, "r²SCAN-D4": 85.0, "LC-ωPBE-D3(BJ)": 191.1, "ωB97M-V in C-PCM": 165.5}, "energy_without_thermal_terms_by_ωB97M-V_kJ_per_mol": 102.8, "centre": "Ge2", "centre's_charge": 1.02, "centre's_neighbours": [{"atoms": "Ge2–Ge11", "group": "GeH(Ge)(Ge), which leaves", "length_ang": 2.622, "bond_order": 0.65, "charge": 0.09}, {"atoms": "Ge2–O1", "group": "OH", "length_ang": 1.825, "bond_order": 0.74, "charge": -0.88, "hydrogen_bonds_accepted": 0, "angle_from_the_leaving_atom": 119}, {"atoms": "Ge2–O3", "group": "OH", "length_ang": 1.861, "bond_order": 0.67, "charge": -0.8, "hydrogen_bonds_accepted": 2, "angle_from_the_leaving_atom": 122}, {"atoms": "Ge2–Ge4", "group": "GeH(Ge)(Ge)", "length_ang": 2.495, "bond_order": 0.85, "charge": -0.01, "angle_from_the_leaving_atom": 106}, {"atoms": "Ge2–O13", "group": "OH(O)", "length_ang": 2.124, "bond_order": 0.35, "charge": -0.44, "hydrogen_bonds_accepted": 0, "angle_from_the_leaving_atom": 66}], "other_changing_bonds": [{"atoms": "Ge11–O13", "length_ang": 2.607, "bond_order": 0.17}, {"atoms": "O13–O14", "length_ang": 1.769, "bond_order": 0.68}]}], "net_reaction": {"about": "That bond's reaction with the neutral reagent, between separate molecules in the continuum with no explicit water, each at 1 mol/L but for water, which is pure. The path's own products may differ from these, as by taking up water. Against eight measured equilibria, ωB97M-V's net reactions are 28 kJ/mol (109%) too favourable for the four in which HF replaces a borate's OH, and 6 (47%) off on average for the rest.", "smiles": "OO + [OH][Ge]1([OH])[GeH]2[GeH2][GeH]3[GeH2][GeH]([GeH2]2)[GeH2][GeH]1[GeH2]3 >> O + [OH][Ge]1([OH])[O][GeH]2[GeH2][GeH]3[GeH2][GeH]([GeH2]2)[GeH2][GeH]1[GeH2]3", "free_energy_at_25_C_kJ_per_mol": {"ωB97M-V": -360.9, "PBE0-D3(BJ)": -345.5, "r²SCAN-D4": -358.6, "LC-ωPBE-D3(BJ)": -358.0, "ωB97M-V in C-PCM": -350.6}, "energy_without_thermal_terms_by_ωB97M-V_kJ_per_mol": -377.6}, "other_saddles_or_held_points": {"about": "These are the structures' own B3LYP-D4 energies, with no thermal terms, above the reactants' complex. None is on the paths above.", "list": [{"between": ["the products' complex", "a side reaction's product"], "is_a_saddle": true, "energy_kJ_per_mol": 96.1, "changing_bonds_ang": ["Ge–O 2.08", "Ge–Ge 2.59", "Ge–O 2.58", "O–O 1.67"]}, {"between": ["the products' complex", "an intermediate with the bond whole"], "is_a_saddle": true, "energy_kJ_per_mol": 141.8, "changing_bonds_ang": ["Ge–Ge 2.90", "Ge–O 2.56", "O–H 1.03", "O–O 1.58", "O–H 1.53"]}]}, "starts_in_the_search": 14458, "series": ["M(OH)₂–M′ in a ten-atom cage, as on a (100) face, in which what changes is the elements", "Ge(OH)₂–Ge on an edge of a ten-atom cage cut from germanium and capped with H, as on a (100) face with each etchant"], "structures_ang": {"the separate cluster": ["O 0.744 -0.581 3.675", "Ge 0.853 0.469 2.171", "O 1.845 1.927 2.690", "Ge 2.193 -0.751 0.541", "Ge 2.429 0.721 -1.391", "Ge 0.223 1.347 -2.233", "Ge -1.005 -0.670 -2.850", "Ge -1.283 -2.104 -0.893", "Ge 0.916 -2.745 -0.048", "Ge -2.550 -0.899 0.813", "Ge -1.373 1.151 1.421", "Ge -1.037 2.571 -0.536", "H 0.051 -0.264 4.275", "H 1.291 2.597 3.122", "H 3.566 -1.108 1.164", "H 3.226 -0.008 -2.500", "H 3.242 1.978 -0.998", "H 0.399 2.252 -3.482", "H -0.246 -1.434 -3.964", "H -2.391 -0.291 -3.429", "H -2.064 -3.385 -1.290", "H 0.780 -3.665 1.190", "H 1.682 -3.548 -1.129", "H -2.745 -1.781 2.070", "H -3.961 -0.553 0.277", "H -2.090 1.910 2.567", "H -0.287 3.861 -0.125", "H -2.409 3.004 -1.109"], "the reactants' complex": ["O 1.376 2.164 -1.165", "Ge 1.286 0.533 -0.348", "O 2.866 0.707 0.591", "Ge 1.454 -1.294 -1.967", "Ge 1.931 -3.294 -0.650", "Ge 0.150 -3.630 0.985", "Ge -1.958 -3.903 -0.214", "Ge -2.476 -1.871 -1.464", "Ge -0.713 -1.408 -3.087", "Ge -2.673 -0.018 0.111", "Ge -0.549 0.308 1.267", "Ge 0.011 -1.723 2.507", "O 1.976 4.271 0.316", "O 1.041 4.138 1.406", "O 2.343 2.241 2.774", "O -1.513 3.836 0.354", "O -1.078 2.799 -2.147", "H 2.582 1.632 2.028", "H 3.235 -0.162 0.816", "H 2.596 -0.972 -2.964", "H 2.046 -4.527 -1.580", "H 3.300 -3.122 0.052", "H 0.455 -4.913 1.806", "H -1.862 -5.114 -1.176", "H -3.105 -4.210 0.782", "H -3.822 -2.047 -2.217", "H -0.681 -2.508 -4.176", "H -0.986 -0.064 -3.806", "H -3.761 -0.344 1.165", "H -3.121 1.275 -0.609", "H -0.597 1.531 2.212", "H -1.063 -1.993 3.589", "H 1.359 -1.530 3.245", "H 1.754 3.478 -0.261", "H -0.614 3.887 0.756", "H 1.719 1.733 3.315", "H 1.473 3.438 1.981", "H -1.971 3.152 0.866", "H -1.333 3.171 -1.265", "H 0.512 2.380 -1.604", "H -1.586 1.976 -2.225"], "saddle 1": ["O -1.936 1.562 -0.841", "Ge -0.642 0.892 0.325", "O -0.340 2.105 1.706", "Ge 1.333 1.571 -1.078", "Ge 1.415 0.415 -3.224", "Ge 1.653 -1.973 -2.806", "Ge 3.710 -2.394 -1.559", "Ge 3.714 -1.136 0.533", "Ge 3.457 1.243 0.076", "Ge 1.814 -1.821 1.898", "Ge -0.319 -1.597 0.719", "Ge -0.266 -2.674 -1.477", "O -3.409 0.955 2.125", "O -2.196 0.178 1.449", "O -3.879 -1.280 -0.242", "O -4.217 2.336 0.167", "O -2.062 2.487 3.633", "H -1.537 2.073 -1.562", "H 0.398 2.703 1.513", "H 1.158 3.096 -1.355", "H 2.597 0.941 -4.077", "H 0.123 0.685 -4.036", "H 1.675 -2.765 -4.142", "H 4.936 -1.994 -2.418", "H 3.850 -3.909 -1.265", "H 5.031 -1.408 1.309", "H 3.482 2.043 1.403", "H 4.633 1.767 -0.786", "H 1.958 -3.304 2.325", "H 1.766 -0.988 3.204", "H -1.362 -2.372 1.563", "H -1.584 -2.356 -2.231", "H -0.247 -4.208 -1.255", "H -2.928 1.582 2.795", "H -3.801 1.539 1.357", "H -3.291 -1.679 -0.902", "H -3.269 -0.776 0.346", "H -3.393 2.100 -0.354", "H -4.954 1.901 -0.288", "H -1.291 2.416 2.998", "H -1.778 2.048 4.450"], "the products' complex": ["O -3.300 0.552 -0.208", "Ge -1.573 0.744 0.270", "O -1.493 2.562 0.270", "Ge -0.836 -0.378 2.303", "Ge 0.791 1.116 3.335", "Ge 2.763 1.248 1.909", "Ge 3.726 -0.989 1.757", "Ge 2.204 -2.475 0.558", "Ge 0.035 -2.571 1.674", "Ge 2.063 -1.685 -1.745", "Ge 1.052 0.536 -1.750", "Ge 2.221 2.129 -0.302", "O -3.595 1.708 -2.764", "O -0.682 0.233 -1.208", "O -3.651 -2.177 -0.233", "O -1.388 3.468 -2.348", "O -1.730 -2.082 -2.167", "H -3.557 1.253 -1.894", "H -2.952 -2.267 -0.929", "H -2.124 -0.512 3.151", "H 1.168 0.558 4.727", "H 0.135 2.501 3.542", "H 3.784 2.214 2.567", "H 4.000 -1.528 3.182", "H 5.087 -0.942 1.019", "H 2.781 -3.916 0.557", "H -1.014 -3.298 0.801", "H 0.181 -3.385 2.983", "H 1.242 -2.650 -2.633", "H 3.487 -1.597 -2.344", "H 0.853 1.131 -3.169", "H 3.538 2.467 -1.043", "H 1.413 3.443 -0.186", "H -2.840 2.333 -2.723", "H -0.742 2.890 0.791", "H -3.542 -0.409 -0.187", "H -3.231 -2.515 0.574", "H -1.348 3.189 -1.402", "H -0.599 3.074 -2.752", "H -1.015 -2.736 -2.131", "H -1.312 -1.239 -1.853"], "saddle 2": ["O -1.218 -2.087 2.053", "Ge -0.235 -0.919 0.968", "O 1.153 -2.250 0.874", "Ge -0.198 -0.579 -1.477", "Ge -1.209 1.566 -2.058", "Ge -0.168 3.351 -0.755", "Ge 2.197 3.443 -1.365", "Ge 3.270 1.312 -0.839", "Ge 2.163 -0.466 -2.100", "Ge 3.127 0.959 1.574", "Ge 0.783 0.892 2.256", "Ge -0.332 2.975 1.653", "O -2.202 0.072 0.783", "O -2.932 0.091 2.045", "O 0.110 -4.147 -0.752", "O -3.490 -1.639 -0.542", "O -2.330 -3.608 0.250", "H -1.961 -1.565 2.416", "H 1.345 -2.621 1.749", "H -0.899 -1.726 -2.248", "H -2.744 1.548 -1.869", "H -0.956 1.862 -3.561", "H -0.843 4.706 -1.102", "H 2.341 3.756 -2.876", "H 2.903 4.593 -0.604", "H 4.767 1.375 -1.253", "H 2.294 -0.153 -3.613", "H 2.869 -1.824 -1.866", "H 3.837 -0.357 1.978", "H 3.871 2.108 2.301", "H 0.661 0.612 3.778", "H 0.319 4.167 2.401", "H -1.814 2.934 2.106", "H -2.985 -0.877 -0.009", "H -2.609 0.912 2.459", "H 0.564 -3.480 -0.163", "H 0.259 -3.820 -1.652", "H -3.341 -1.462 -1.485", "H -2.918 -2.654 -0.241", "H -1.514 -3.847 -0.276", "H -1.934 -3.150 1.061"], "intermediate 1": ["O -1.239 -2.105 2.022", "Ge -0.289 -0.869 0.940", "O 1.115 -2.211 0.830", "Ge -0.223 -0.527 -1.504", "Ge -1.214 1.633 -2.062", "Ge -0.154 3.389 -0.733", "Ge 2.212 3.468 -1.338", "Ge 3.262 1.319 -0.836", "Ge 2.139 -0.430 -2.122", "Ge 3.113 0.942 1.574", "Ge 0.770 0.894 2.260", "Ge -0.325 2.993 1.672", "O -2.173 0.060 0.779", "O -2.907 0.077 2.039", "O 0.094 -4.115 -0.730", "O -3.566 -1.731 -0.641", "O -2.209 -3.691 0.357", "H -1.990 -1.606 2.399", "H 1.313 -2.582 1.703", "H -0.930 -1.667 -2.280", "H -2.748 1.628 -1.865", "H -0.964 1.952 -3.561", "H -0.816 4.755 -1.065", "H 2.365 3.798 -2.845", "H 2.928 4.602 -0.560", "H 4.761 1.372 -1.245", "H 2.281 -0.098 -3.631", "H 2.832 -1.798 -1.905", "H 3.811 -0.384 1.965", "H 3.869 2.076 2.312", "H 0.647 0.604 3.779", "H 0.332 4.176 2.429", "H -1.810 2.960 2.118", "H -3.081 -1.010 -0.137", "H -2.573 0.885 2.470", "H 0.155 -3.777 -1.637", "H 0.560 -3.425 -0.165", "H -3.392 -1.544 -1.576", "H -2.767 -3.009 -0.164", "H -1.368 -3.911 -0.187", "H -1.824 -3.091 1.144"], "saddle 3": ["O -1.712 -2.148 1.309", "Ge -0.863 -0.477 1.000", "O -2.031 0.225 2.277", "Ge 1.432 -0.797 1.785", "Ge 2.028 -3.094 1.212", "Ge 1.885 -3.394 -1.208", "Ge 3.480 -1.879 -2.268", "Ge 2.838 0.431 -1.799", "Ge 2.896 0.770 0.618", "Ge 0.624 0.816 -2.757", "Ge -0.991 -0.571 -1.574", "Ge -0.365 -2.912 -2.029", "O -0.381 2.769 0.821", "O -0.790 1.276 0.119", "O -4.002 3.641 1.660", "O -3.240 2.304 -0.552", "O -1.877 2.666 2.796", "H -1.241 -2.865 0.858", "H -2.308 -0.459 2.907", "H 1.503 -0.581 3.319", "H 1.084 -4.082 1.941", "H 3.467 -3.413 1.688", "H 2.246 -4.863 -1.561", "H 3.515 -2.121 -3.798", "H 4.909 -2.161 -1.739", "H 3.864 1.397 -2.454", "H 4.351 0.608 1.127", "H 2.482 2.226 0.968", "H 0.687 0.454 -4.265", "H 0.234 2.311 -2.669", "H -2.439 -0.330 -2.075", "H -0.419 -3.146 -3.561", "H -1.383 -3.892 -1.391", "H -1.185 2.802 2.001", "H 0.550 2.574 1.029", "H -3.813 3.182 0.796", "H -4.839 3.266 1.976", "H -3.089 2.841 -1.344", "H -2.355 1.911 -0.335", "H -2.008 1.640 2.715", "H -2.744 3.078 2.458"], "saddle 4": ["O -1.987 0.044 2.315", "Ge -0.488 0.227 1.291", "O 0.900 0.815 2.382", "Ge 0.085 -2.198 1.150", "Ge 2.181 -2.540 -0.043", "Ge 1.880 -1.817 -2.347", "Ge 0.008 -2.975 -3.402", "Ge -2.046 -2.682 -2.115", "Ge -1.720 -3.497 0.155", "Ge -2.620 -0.320 -1.951", "Ge -0.734 1.049 -1.187", "Ge 1.413 0.570 -2.265", "O -1.065 2.262 1.097", "O -1.623 3.541 2.183", "O 0.032 2.722 4.229", "O 0.923 3.818 0.375", "O 2.927 2.211 1.236", "H -2.359 0.907 2.559", "H 1.328 0.060 2.819", "H 0.264 -2.567 2.650", "H 2.575 -4.035 0.036", "H 3.313 -1.727 0.630", "H 3.178 -2.051 -3.165", "H 0.328 -4.486 -3.525", "H -0.189 -2.438 -4.841", "H -3.215 -3.434 -2.803", "H -3.013 -3.345 0.990", "H -1.331 -4.995 0.164", "H -3.814 -0.102 -0.992", "H -3.021 0.267 -3.327", "H -1.082 2.519 -1.528", "H 2.540 1.340 -1.542", "H 1.293 1.175 -3.687", "H -0.279 2.841 0.800", "H -2.543 3.226 2.214", "H -0.631 3.095 3.603", "H 0.428 2.006 3.688", "H 0.935 3.876 -0.593", "H 1.738 3.304 0.614", "H 2.232 1.638 1.649", "H 3.257 1.697 0.483"]}, "run_times": ["search by a learned potential (OrbMol-v2) plus a model of solvation, 3 runs (41 atoms): 417 to 1,070 s each on 32 vCPUs (AMD EPYC, Intel Xeon).", "convergence of saddles, with the descents to their ends, by B3LYP-D4 in C-PCM water, in PySCF, 6 runs (41 atoms): 6,009 to 23,636 s each on 32 vCPUs (AMD EPYC, Intel Xeon).", "relaxation of the lowest candidates by B3LYP-D4 in C-PCM water, in PySCF, 5 runs (28 to 41 atoms): 1,529 to 5,077 s each on 32 vCPUs (AMD EPYC, Intel Xeon).", "vibrations by B3LYP-D4 in C-PCM water, in PySCF, 32 runs (28 to 41 atoms): 1,935 to 5,326 s each on 32 vCPUs (AMD EPYC, Intel Xeon).", "def2-TZVPD single points in PySCF, in four functionals in SMD water, and in ωB97M-V also in C-PCM and a vacuum, 8 runs (41 atoms): 1,236 to 3,115 s each on 32 vCPUs (AMD EPYC, Intel Xeon).", "search by a learned potential (OrbMol-v2) plus a model of solvation, 4 runs (13 to 29 atoms): 121 to 553 s each on 16 vCPUs (AMD EPYC).", "relaxation of the lowest candidates by B3LYP-D4 in C-PCM water, in PySCF, 3 runs (3 to 13 atoms): 17 to 130 s each on 4 vCPUs (AMD EPYC).", "vibrations by B3LYP-D4 in C-PCM water, in PySCF, 3 runs (3 to 13 atoms): 7 to 184 s each on 4 vCPUs (AMD EPYC, Intel Xeon).", "search by a learned potential (OrbMol-v2) plus a model of solvation, 2 runs (3 to 4 atoms): 10 to 60 s each on 4 vCPUs (AMD EPYC).", "def2-TZVPD single points in PySCF, in four functionals in SMD water, and in ωB97M-V also in C-PCM and a vacuum, 2 runs (28 to 29 atoms): 839 to 1,206 s each on 16 vCPUs (AMD EPYC, Intel Xeon).", "def2-TZVPD single points in PySCF, in four functionals in SMD water, and in ωB97M-V also in C-PCM and a vacuum, 3 runs (3 to 13 atoms): 18 to 108 s each on 4 vCPUs (AMD EPYC, Intel Xeon)."]}